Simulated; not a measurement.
{"formula": "Y3IrGa3", "space_group": "C2/m", "property": "electric field gradients and quadrupole couplings", "method": {"name": "r²SCAN", "program": "dft", "known_error": "These runs use's own PAW data, which differ from the ground state's."}, "notes": ["The gradients are for atoms at rest. Vzz is the tensor's principal value of largest size. A coupling is the size of eQVzz/h, for the isotope's tabulated quadrupole moment Q (Stone, IAEA, INDC(NDS)-0833, 2021). A site's number counts its element's sites in the structure's order.", "Spin–orbit coupling is left out, which can move the gradients at and beside Ir. In our tests it moved some heavy elements' by next to nothing, and Bi's in Bi₂Se₃ by over half."], "values": {"sites": {"Y1": {"Vzz_1e21_V_per_m2": -4.69, "asymmetry": 0.23}, "Y2": {"Vzz_1e21_V_per_m2": 2.07, "asymmetry": 0.54}, "Y3": {"Vzz_1e21_V_per_m2": -2.54, "asymmetry": 0.41}, "Ir": {"Vzz_1e21_V_per_m2": -20.7, "asymmetry": 0.57, "Vzz_axis": "at 60° to its shortest bond (to Ga)", "isotope": "191Ir", "quadrupole_coupling_size_MHz": 408, "highest_NQR_line_MHz": 215}, "Ga1": {"Vzz_1e21_V_per_m2": -7.36, "asymmetry": 0.25, "isotope": "69Ga", "quadrupole_coupling_size_MHz": 30.4, "highest_NQR_line_MHz": 15.4}, "Ga2": {"Vzz_1e21_V_per_m2": 3.24, "asymmetry": 0.29, "isotope": "69Ga", "quadrupole_coupling_size_MHz": 13.4, "highest_NQR_line_MHz": 6.79}, "Ga3": {"Vzz_1e21_V_per_m2": 3.47, "asymmetry": 0.23, "isotope": "69Ga", "quadrupole_coupling_size_MHz": 14.4, "highest_NQR_line_MHz": 7.24}}}, "structure": {"cell": {"a": 10.829, "b": 4.282, "c": 14.052, "beta": 109.67}, "sites": [["Y", "4i", 0.028, 0, 0.3825], ["Y", "4i", 0.1051, 0, 0.922], ["Y", "4i", 0.2373, 0, 0.238], ["Ir", "4i", 0.2537, 0, 0.6014], ["Ga", "4i", 0.3616, 0, 0.4625], ["Ga", "4i", 0.3923, 0, 0.9241], ["Ga", "4i", 0.4666, 0, 0.7658]], "relaxed_in": "r²SCAN", "starting_structure": "a calculated one from the Alexandria database"}, "ground_state": {"method": "r²SCAN", "program": "dft", "energy_above_hull_meV_per_atom": 12, "magnetic_order": "none"}, "notes_on_the_results": {"notes": ["By Löwdin's projections in the DFT code, Ir's d orbitals hold 8.08 electrons, and dxy + dx²−y² − (dxz + dyz)/2 − dz² is −0.01, with z along the axis of Vzz. These counts move charge from anions to cations, so they compare only between sites with like neighbours, and to about 0.03 electron. A positive imbalance makes Vzz more positive, but uneven p orbitals, which aren't counted, often outweigh it.", "The gradient at Ir is less sure than the known error says.", "At Y1, Y2, Y3, Ga1, Ga2 and Ga3, a coarser mesh of k-points may change the gradient by up to a quarter, or by 0.04 × 10²¹ V/m² where it is small."]}, "run_times": {"this_property": ["r²SCAN single point with electric field gradients (14 atoms, 735 k-points): 50 s on 16 vCPUs (Intel Xeon).", "r²SCAN single point with electric field gradients on a coarser k-mesh as a check (14 atoms, 288 k-points): 68 s on 4 vCPUs (Intel Xeon).", "r²SCAN single point (14 atoms, 288 k-points): 16 s on 16 vCPUs (AMD EPYC).", "Together these used 22 vCPU-minutes."]}}